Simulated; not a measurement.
{"formula": "GaAlF6", "space_group": "R-3", "property": "refractive index and optical absorption", "method": {"name": "r²SCAN by independent particles, moved to HSE06's gap, without excitons, local fields, phonons or spin–orbit coupling", "program": "dft", "known_error": "In our tests on 54 crystals with direct gaps over 1.2 eV, it missed the refractive index measured below the gap by 3% on average, while Abbe numbers were about a quarter too high, and absorption near the edge was often only half the measured."}, "notes": ["The onsets rest on HSE06's gap, which is too narrow in such halides, and leave out excitons, which lower a real edge and so take back part of that error. In our tests on five, that gap lay from 1.5 eV under the measured edge of absorption to 0.3 above it.", "The remaining notes are on the crystal's structure and ground state.", "The gap of a halide in r²SCAN is typically 25 to 35% too narrow, by our tests."], "structure": {"cell": {"a": 4.903, "c": 12.792}, "sites": [["Ga", "3a", 0, 0, 0], ["Al", "3b", 0, 0, 0.5], ["F", "18f", 0.0082, 0.3986, 0.2481]], "relaxed_in": "r²SCAN", "starting_structure": "a calculated one from the Alexandria database"}, "values": {"refractive_index_at_long_wavelengths": 1.41, "electronic_permittivity": 1.99, "refractive_index_at_589_nm": 1.42, "birefringence_at_long_wavelengths": 0.001, "birefringence_at_589_nm": 0.001, "abbe_number": 120, "onset_of_direct_absorption_at_1_per_μm_eV": 9.27, "onset_above_band_gap_eV": 0.34, "onset_of_direct_absorption_at_10_per_μm_eV": 9.61, "direct_absorption_at_589_nm_per_μm": 0, "efficiency_of_an_ideal_solar_cell_0.5_μm_thick_by_direct_absorption_percent": 0.0}, "ground_state": {"method": "r²SCAN", "program": "dft", "energy_above_hull_meV_per_atom": 4, "magnetic_order": "none"}, "notes_on_the_results": {"notes": ["Every transition is moved up by 1.51 eV, which makes the least direct gap 8.93 eV, as in HSE06. That is also its band gap.", "The transition across r²SCAN's least direct gap, at Γ, is forbidden or nearly so: its Kane energy 2|p|²/m is under 0.01 eV. The first transition at that point whose mean Kane energy is 1 eV or more lies 0.34 eV higher.", "Direct absorption that is under 1 per μm, but can still matter in a thick piece, begins at the least direct gap of 8.93 eV.", "The polarisations' onsets lie close together: their spread, from where one reaches 1 per μm to where all do, is 0.02 eV.", "Up to 16 eV, the mean ε₂, smoothed, has peaks of 1.1 at 11.3 eV and 1.9 at 14.4 eV."]}, "run_times": {"this_property": ["HSE06 single point with band energies (8 atoms, 4×4×4 k-mesh, bands at 1 k-point): 9 s on 16 vCPUs (AMD EPYC).", "r²SCAN single point with independent-particle optics, 2 runs (8 atoms, 6×6×6 k-mesh): 5 s (1 k-point for the optics, 17 empty bands) and 6.3 min (25 empty bands) on 4 vCPUs (AMD EPYC).", "Together these used 28 vCPU-minutes."]}}